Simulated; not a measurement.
{"material": "amorphous SiO₂/largely crystalline HfO₂ with an oxide layer of 50% Nb and 50% Sc, at 10.9×10¹⁴ cations/cm²", "family": "thinner and thicker dipole layers between amorphous silica and largely crystalline hafnia", "design": {"dopant": "Nb", "codopant": "Sc", "share": 50, "cations": 12}, "added_cations_1e14_per_cm2": {"Nb": 5.44, "Sc": 5.44}, "method": "Learned potentials made this structure. NEP89 quenched the two films, and PET-MAD relaxed them, and then, with every mass set to 25 u, melted the middle of the stack at 5000 K, held it at 3200 K for 4.5 ps, cooled it to 1400 K in 9 ps and then to 100 K, and relaxed it. r²SCAN at 500 eV (PAW, Γ point, dipole correction) then relaxed it for up to 12 steps, towards 0.12 eV/Å. Atoms tagged 0 stayed where the potentials put them, and those tagged 2 moved as one body. The undoped stacks' and crystalline oxides' values were calculated beforehand in the DFT code, with the same PAW files. A threshold shift is the vacuum step of a blank, which is the same stack with a layer of HfO₂, less this stack's. The blank's layer has as many cations as this one. What HSE06 adds to the blank is taken from a blank with eight. No cell was tested for whether bonds still join the silica to the hafnia.", "check_against_measurements": "At this dose the method failed its check. With La, Al and Y, mean shifts from the blank were 0.37 V off, where predicting no shift gives 0.29, though the three came out in the measured order. From the stack with no layer, which wasn't the check's zero, they were 0.20 V off. The measured values were interpolated or scaled from other doses, and the other elements and quantities are unchecked at this one. No measured shift was compared for Nb. Measured with Sc alone, in other stacks: −0.05 V for a whole film of its oxide, with fixed charge taken out (Adachi et al., ECS Transactions 11(4), 157, 2007).", "limits": "There is no silicon channel, gate metal or fixed charge, and the layer was put at the interface by hand. The potentials have no explicit long-range electrostatics. PET-MAD's energies favour large dipoles more than r²SCAN's do, so it probably exaggerates differences between layers. The slab's free faces can set its gap. The melt's height is fixed by an assumed volume for each oxide, which the added thickness mostly repeats.", "note": "This is one small glass. Its step scatters from glass to glass by 0.6 to 1.2 V, depending on the layer, so only the mean of many is a prediction. A state's shares are as the DFT code divides it among the atoms, and another division would give other shares.", "zero_of_the_shifts": "The blank only adds HfO₂ to HfO₂, which should shift nothing, yet its vacuum step lies 0.41 ± 0.05 V from that of the stack with no layer, for an unknown cause. So the zero of these shifts is unsure by about that much, and those from the blank were mostly more negative than the measured ones. This layer's mean shift is negative from the blank and positive from the stack with no layer, so the calculation doesn't show which way it moves a threshold.", "threshold_shift_of_all_cells_V": {"mean": -0.199, "standard_error": 0.065, "cells": 128, "mean_from_the_stack_with_no_layer": 0.211}, "r2SCAN": {"vacuum_step_hafnia_less_silica_eV": -1.36, "slab_gap_eV": 3.396, "highest_filled_state_shares": {"Si": 0.0, "O": 0.95, "Hf": 0.04, "Sc": 0.0, "Nb": 0.0}, "lowest_empty_state_shares": {"Si": 0.0, "O": 0.28, "Hf": 0.04, "Sc": 0.02, "Nb": 0.66}, "threshold_shift_V": -0.224, "largest_force_left_eV_per_angstrom": 0.107, "dopants": {"Nb": {"effective_coordination_number": 4.7, "oxygen_bond_angstrom": 1.93, "share_of_its_oxygens_on_Si": 0.12, "share_of_its_oxygens_on_Hf": 0.38}, "Sc": {"effective_coordination_number": 5.01, "oxygen_bond_angstrom": 2.082, "share_of_its_oxygens_on_Si": 0.15, "share_of_its_oxygens_on_Hf": 0.59}}, "Si_O_Si_bridges": 45, "oxygens_on_one_Si": 6, "O_O_bonds": 0}, "structure_from_the_learned_potentials": {"cell_angstrom": [10.5, 10.5, 31.0], "elements": "Si Si O O O O O Si O O Si O O O Si O O O Si O O Si Si O O O O Si O O O O Si O Si O Si O Si O O O O O Si O Si Si Si O O Si Si O O O O O O Si O O O O O Si O Si Si O Si O O O O Hf O Hf Hf Hf O O O O O O Hf Hf Hf O O O Hf Hf Hf O O O O O Hf O O O O Hf Hf O O Hf O Hf O O O Hf Hf O O O Hf Hf O O Hf O Hf Hf O Hf O Hf O O O O O O O O O O O O Sc O O O O O O O Sc Nb O O Nb O O O O O O O Sc Sc Nb O Nb O O O Nb O O Sc O O Nb Sc", "tags": "000111010100000011001001000110110001111011011111100000000101101100010110222122122112112112122112112122221111222212121212121111222122111111112222111111111111111111111111111111111111", "positions_angstrom": [[7.484, 8.54, 6.383], [7.099, 0.85, 6.371], [1.597, 6.34, 6.04], [5.593, 0.641, 12.334], [3.763, 2.592, 12.629], [3.531, 4.746, 18.285], [4.735, 9.194, 9.049], [1.34, 8.147, 11.298], [6.748, 2.186, 5.505], [8.176, 0.052, 11.792], [2.865, 2.581, 6.508], [6.34, 3.605, 7.615], [8.898, 7.745, 6.429], [1.711, 3.65, 6.071], [1.023, 4.974, 6.682], [5.766, 0.5, 7.271], [1.588, 9.396, 18.338], [8.004, 4.419, 12.448], [5.43, 6.338, 6.146], [4.28, 2.982, 5.868], [5.454, 4.528, 12.246], [6.027, 9.98, 8.521], [9.657, 0.68, 8.201], [6.953, 2.465, 11.114], [5.428, 6.012, 7.761], [2.886, 7.628, 7.997], [1.308, 4.886, 8.284], [3.91, 4.098, 11.993], [10.262, 4.379, 10.228], [9.919, 5.189, 6.49], [6.592, 0.264, 9.798], [7.672, 5.406, 14.894], [6.574, 5.019, 8.398], [10.076, 2.051, 8.996], [5.82, 3.424, 6.074], [1.706, 2.622, 10.397], [6.854, 0.854, 11.266], [2.987, 0.041, 12.56], [2.05, 6.3, 13.465], [6.456, 7.503, 5.717], [3.938, 1.332, 10.35], [0.822, 1.479, 13.901], [7.07, 8.876, 7.931], [2.135, 7.684, 12.624], [6.786, 4.053, 11.429], [6.704, 4.808, 9.991], [8.023, 3.983, 14.033], [4.013, 1.107, 11.974], [9.67, 0.019, 11.088], [3.097, 2.569, 8.107], [2.08, 8.963, 5.911], [1.762, 10.338, 6.742], [2.645, 7.499, 6.393], [8.332, 1.097, 7.391], [2.472, 10.2, 8.185], [7.482, 9.965, 5.571], [10.321, 6.966, 8.441], [0.908, 6.694, 10.646], [4.007, 6.961, 5.703], [0.445, 5.718, 9.444], [2.45, 8.796, 10.335], [2.395, 1.121, 5.987], [9.493, 10.187, 9.478], [3.82, 3.962, 10.35], [0.201, 0.15, 7.071], [9.241, 6.435, 7.32], [7.943, 5.784, 8.011], [0.118, 2.749, 10.31], [3.154, 8.936, 8.919], [0.156, 9.285, 11.583], [3.146, 2.62, 9.708], [5.884, 4.93, 5.419], [5.572, 4.186, 23.565], [5.574, 7.687, 23.558], [8.099, 0.693, 23.759], [10.49, 7.605, 21.468], [8.096, 7.691, 23.756], [4.315, 0.686, 25.142], [5.338, 0.643, 21.445], [9.565, 4.189, 25.154], [2.845, 7.683, 23.749], [4.457, 9.852, 17.588], [6.464, 7.952, 19.704], [0.325, 0.699, 23.561], [9.268, 7.927, 19.417], [1.434, 5.907, 21.92], [4.317, 4.184, 25.148], [0.611, 0.705, 18.067], [2.625, 9.449, 20.203], [5.605, 2.438, 25.522], [6.741, 0.754, 20.023], [0.321, 4.187, 23.571], [9.565, 7.69, 25.143], [7.956, 9.512, 20.076], [0.163, 4.205, 21.47], [3.166, 2.432, 25.577], [9.427, 5.883, 21.24], [6.757, 2.422, 21.956], [0.357, 9.441, 25.505], [4.913, 4.811, 15.817], [1.734, 9.437, 24.038], [0.323, 7.685, 23.56], [2.849, 0.69, 23.752], [3.166, 9.434, 25.563], [9.498, 3.818, 19.624], [8.081, 2.372, 20.32], [5.676, 4.297, 21.46], [2.467, 2.059, 18.237], [8.416, 5.945, 25.576], [9.569, 0.69, 25.146], [5.576, 0.697, 23.563], [1.729, 2.437, 24.051], [4.197, 9.307, 21.662], [5.605, 9.438, 25.51], [4.288, 5.787, 21.001], [6.981, 5.939, 24.047], [2.685, 2.343, 20.249], [8.097, 4.19, 23.768], [4.356, 2.742, 21.229], [3.167, 5.939, 25.574], [5.347, 7.652, 21.386], [6.984, 9.441, 24.046], [7.083, 5.538, 17.757], [9.448, 2.441, 21.751], [0.255, 7.828, 17.972], [1.584, 4.228, 19.888], [4.314, 7.684, 25.137], [1.729, 5.934, 24.05], [8.418, 9.44, 25.574], [2.754, 6.04, 19.664], [0.356, 5.941, 25.522], [6.981, 2.44, 24.053], [1.298, 7.516, 19.932], [9.864, 5.826, 17.985], [6.717, 9.42, 21.83], [1.307, 0.758, 20.046], [6.656, 6.055, 21.952], [6.993, 4.104, 19.983], [1.447, 9.351, 21.855], [2.83, 5.107, 12.618], [8.417, 2.439, 25.581], [5.605, 5.938, 25.514], [0.357, 2.436, 25.524], [2.846, 4.186, 23.765], [6.066, 1.192, 14.87], [2.831, 6.368, 14.898], [7.01, 2.773, 14.285], [9.363, 9.348, 21.566], [0.5, 5.998, 13.77], [3.925, 7.884, 19.516], [6.617, 7.915, 16.222], [7.599, 10.379, 15.184], [10.453, 0.607, 21.545], [3.072, 5.308, 16.492], [1.945, 6.561, 17.696], [1.697, 0.856, 16.229], [6.303, 5.948, 16.218], [1.049, 4.684, 16.213], [7.237, 9.516, 17.981], [3.818, 0.613, 20.074], [9.265, 0.71, 19.632], [5.424, 1.916, 16.648], [3.946, 0.656, 15.004], [2.931, 3.263, 15.837], [9.963, 5.747, 15.347], [8.404, 5.66, 19.419], [3.602, 1.706, 16.629], [9.81, 9.814, 17.279], [2.004, 0.108, 14.289], [1.539, 2.547, 21.911], [1.165, 9.145, 14.683], [4.595, 6.904, 17.063], [8.227, 9.171, 16.401], [10.123, 1.589, 11.381], [9.425, 7.615, 16.165], [0.4, 4.156, 18.146], [9.507, 3.772, 14.668], [10.337, 2.434, 17.269], [5.368, 8.409, 17.969], [0.686, 2.727, 15.418]]}, "structure_after_r2SCAN": {"cell_angstrom": [10.5, 10.5, 31.0], "elements": "Si Si O O O O O Si O O Si O O O Si O O O Si O O Si Si O O O O Si O O O O Si O Si O Si O Si O O O O O Si O Si Si Si O O Si Si O O O O O O Si O O O O O Si O Si Si O Si O O O O Hf O Hf Hf Hf O O O O O O Hf Hf Hf O O O Hf Hf Hf O O O O O Hf O O O O Hf Hf O O Hf O Hf O O O Hf Hf O O O Hf Hf O O Hf O Hf Hf O Hf O Hf O O O O O O O O O O O O Sc O O O O O O O Sc Nb O O Nb O O O O O O O Sc Sc Nb O Nb O O O Nb O O Sc O O Nb Sc", "tags": "000111010100000011001001000110110001111011011111100000000101101100010110222122122112112112122112112122221111222212121212121111222122111111112222111111111111111111111111111111111111", "positions_angstrom": [[7.484, 8.54, 6.383], [7.099, 0.85, 6.371], [1.597, 6.34, 6.04], [5.665, 0.655, 12.304], [3.828, 2.574, 12.605], [3.62, 4.764, 18.222], [4.735, 9.194, 9.049], [1.365, 8.131, 11.29], [6.748, 2.186, 5.505], [8.224, 0.033, 11.772], [2.865, 2.581, 6.508], [6.34, 3.605, 7.615], [8.898, 7.745, 6.429], [1.711, 3.65, 6.071], [1.023, 4.974, 6.682], [5.766, 0.5, 7.271], [1.692, 9.418, 18.254], [8.098, 4.439, 12.41], [5.43, 6.338, 6.146], [4.28, 2.982, 5.868], [5.538, 4.489, 12.242], [6.027, 9.98, 8.521], [9.657, 0.68, 8.201], [7.062, 2.458, 11.101], [5.428, 6.012, 7.761], [2.886, 7.628, 7.997], [1.308, 4.886, 8.284], [3.996, 4.077, 11.968], [10.264, 4.378, 10.218], [9.919, 5.189, 6.49], [6.624, 0.271, 9.777], [7.801, 5.407, 14.86], [6.574, 5.019, 8.398], [10.076, 2.051, 8.996], [5.82, 3.424, 6.074], [1.731, 2.658, 10.383], [6.922, 0.852, 11.239], [3.097, 0.0, 12.541], [2.147, 6.283, 13.421], [6.456, 7.503, 5.717], [3.954, 1.313, 10.328], [0.975, 1.482, 13.838], [7.07, 8.876, 7.931], [2.201, 7.669, 12.589], [6.871, 4.044, 11.414], [6.734, 4.795, 9.985], [8.144, 3.996, 13.993], [4.085, 1.095, 11.946], [9.718, 0.009, 11.078], [3.097, 2.569, 8.107], [2.08, 8.963, 5.911], [1.762, 10.338, 6.742], [2.645, 7.499, 6.393], [8.332, 1.097, 7.391], [2.472, 10.2, 8.185], [7.482, 9.965, 5.571], [10.321, 6.966, 8.441], [0.923, 6.686, 10.639], [4.007, 6.961, 5.703], [0.445, 5.715, 9.439], [2.464, 8.792, 10.332], [2.395, 1.121, 5.987], [9.525, 10.177, 9.473], [3.898, 3.936, 10.329], [0.201, 0.15, 7.071], [9.241, 6.435, 7.32], [7.943, 5.784, 8.011], [0.141, 2.751, 10.3], [3.154, 8.936, 8.919], [0.188, 9.269, 11.582], [3.174, 2.616, 9.7], [5.884, 4.93, 5.419], [5.628, 4.221, 23.482], [5.63, 7.722, 23.476], [8.156, 0.728, 23.676], [10.565, 7.638, 21.384], [8.153, 7.726, 23.673], [4.372, 0.721, 25.059], [5.422, 0.685, 21.364], [9.621, 4.224, 25.071], [2.902, 7.718, 23.666], [4.563, 9.877, 17.523], [6.544, 7.993, 19.636], [0.381, 0.734, 23.478], [9.356, 7.939, 19.357], [1.507, 5.942, 21.839], [4.373, 4.219, 25.065], [0.696, 0.712, 17.985], [2.711, 9.487, 20.128], [5.662, 2.473, 25.439], [6.813, 0.78, 19.936], [0.377, 4.222, 23.488], [9.622, 7.725, 25.06], [8.039, 9.544, 20.002], [0.233, 4.238, 21.393], [3.222, 2.467, 25.494], [9.508, 5.908, 21.168], [6.825, 2.451, 21.863], [0.413, 9.476, 25.422], [5.034, 4.828, 15.782], [1.79, 9.472, 23.955], [0.379, 7.72, 23.478], [2.906, 0.724, 23.669], [3.223, 9.469, 25.48], [9.592, 3.842, 19.544], [8.16, 2.404, 20.234], [5.758, 4.333, 21.376], [2.59, 2.108, 18.165], [8.472, 5.98, 25.493], [9.625, 0.725, 25.063], [5.632, 0.732, 23.48], [1.786, 2.472, 23.968], [4.268, 9.333, 21.582], [5.661, 9.472, 25.427], [4.373, 5.815, 20.91], [7.038, 5.974, 23.965], [2.765, 2.388, 20.174], [8.153, 4.225, 23.685], [4.432, 2.788, 21.146], [3.223, 5.974, 25.491], [5.421, 7.684, 21.307], [7.04, 9.476, 23.963], [7.17, 5.651, 17.712], [9.507, 2.477, 21.675], [0.344, 7.859, 17.9], [1.668, 4.266, 19.82], [4.37, 7.719, 25.055], [1.785, 5.969, 23.967], [8.474, 9.475, 25.491], [2.84, 6.079, 19.584], [0.412, 5.976, 25.439], [7.038, 2.475, 23.97], [1.376, 7.546, 19.849], [9.971, 5.845, 17.898], [6.791, 9.458, 21.754], [1.39, 0.797, 19.949], [6.729, 6.089, 21.868], [7.083, 4.14, 19.902], [1.517, 9.389, 21.767], [2.915, 5.094, 12.571], [8.474, 2.474, 25.499], [5.661, 5.973, 25.431], [0.414, 2.471, 25.442], [2.902, 4.22, 23.682], [6.163, 1.217, 14.813], [2.968, 6.37, 14.825], [7.134, 2.787, 14.241], [9.442, 9.385, 21.487], [0.606, 5.979, 13.745], [4.014, 7.911, 19.439], [6.703, 7.959, 16.108], [7.697, 10.409, 15.111], [10.534, 0.647, 21.46], [3.176, 5.332, 16.433], [2.046, 6.6, 17.614], [1.836, 0.868, 16.182], [6.405, 5.991, 16.146], [1.181, 4.694, 16.16], [7.34, 9.506, 17.899], [3.891, 0.654, 20.02], [9.341, 0.738, 19.556], [5.551, 1.942, 16.608], [4.078, 0.676, 14.969], [3.072, 3.28, 15.747], [10.061, 5.751, 15.326], [8.501, 5.686, 19.343], [3.728, 1.742, 16.584], [9.894, 9.821, 17.225], [2.132, 0.104, 14.269], [1.601, 2.564, 21.828], [1.276, 9.153, 14.657], [4.694, 6.935, 16.975], [8.318, 9.179, 16.304], [10.174, 1.574, 11.37], [9.525, 7.629, 16.093], [0.503, 4.169, 18.08], [9.633, 3.778, 14.611], [10.466, 2.449, 17.183], [5.47, 8.434, 17.897], [0.828, 2.748, 15.334]]}, "run_times": ["melt and quench of 2 cells with the learned potential PET-MAD, 64 runs (180 atoms): 2,268 to 5,567 s each on 4 vCPUs (AMD EPYC, Intel Xeon).", "r²SCAN relaxation, 128 runs (180 atoms): 93 to 1,139 s each on 16 vCPUs (AMD EPYC, Intel Xeon).", "HSE06 single point, 4 runs (180 atoms): 490 to 1,133 s each on 16 vCPUs (AMD EPYC, Intel Xeon)."]}